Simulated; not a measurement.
{"series": "Binding of H₂P₂O₇²⁻, to give M(III) with 1 × pyrophosphate, at a net charge of +1", "what_changes": "the element M", "about": "These values are gathered from the members' own records, and the series may have further members that aren't given here. A pair of members is compared in the methods that have both. The methods disagree on it if two put it in opposite orders, each by more than any stated margin, and it's otherwise too close to tell if one is within that margin. Signs are counted likewise. A percentage is null where the mean size is within the margin. Agreement between methods doesn't show that they're right.", "quantities": [{"quantity": "log₁₀ K of binding, with 12 outer waters", "methods_and_checks": ["Single points in def2-TZVPD and SMD water, with any CCSD(T) in a local approximation (DLPNO) and near its basis limit, on B3LYP-D4's structures and vibrations of the lowest forms that a learned potential proposed, at 25 °C. Any CCSD(T) has ωB97M-V's outer waters. All methods share their arrangements, which scatter by about 6 kJ/mol a solute, so small differences between members may be chance. Against 553 binding constants that were measured, or follow from measured constants, ωB97M-V's values with 12 outer waters were 2.5 powers of ten off on average (50% of their mean size), with a mean error of +1.8. The other methods' average misses were: PBE0-D3(BJ) 3.3, r²SCAN-D4 2.9, CCSD(T) 2.5 (on 131). Between like-charged cases that differ only in the ion or the ligand, the 2741 changes were off by 67% of their measured mean size, and 92% of the 1754 of a power of ten or more had the right sign. Within one oxidation state, the 2708 changes were off by 67% of their measured mean size, and 92% of the 1736 of a power of ten or more had the right sign. The check of ωB97M-V, whose marks were 2 powers of ten, 50% and 85%, was missed."], "members": [{"member": "Al", "note": "[Al(H₂O)₆]³⁺ + H₂P₂O₇²⁻ ⇌ [Al(H₂P₂O₇)(H₂O)₅]⁺ + H₂O.", "ωB97M-V": 3.3, "PBE0-D3(BJ)": 3.8, "r²SCAN-D4": 3.0, "CCSD(T)": 2.9}, {"member": "Fe", "note": "[Fe(H₂O)₆]³⁺ + H₂P₂O₇²⁻ ⇌ [Fe(H₂P₂O₇)(H₂O)₄]⁺ + 2 H₂O.", "ωB97M-V": 6.3, "PBE0-D3(BJ)": 7.8, "r²SCAN-D4": 6.7}, {"member": "Ga", "note": "[Ga(H₂O)₆]³⁺ + H₂P₂O₇²⁻ ⇌ [Ga(H₂P₂O₇)(H₂O)₄]⁺ + 2 H₂O.", "ωB97M-V": 5.3, "PBE0-D3(BJ)": 6.7, "r²SCAN-D4": 5.0, "CCSD(T)": 6.7}, {"member": "Ru", "note": "[Ru(H₂O)₆]³⁺ + H₂P₂O₇²⁻ ⇌ [Ru(H₂P₂O₇)(H₂O)₅]⁺ + H₂O.", "ωB97M-V": 5.0, "PBE0-D3(BJ)": 5.5, "r²SCAN-D4": 4.8}, {"member": "In", "note": "[In(H₂O)₆]³⁺ + H₂P₂O₇²⁻ ⇌ [In(H₂P₂O₇)(H₂O)₅]⁺ + H₂O.", "ωB97M-V": 5.3, "PBE0-D3(BJ)": 5.6, "r²SCAN-D4": 4.7}, {"member": "Ce", "note": "[Ce(H₂O)₈]³⁺ + H₂P₂O₇²⁻ ⇌ [Ce(H₂P₂O₇)(H₂O)₇]⁺ + H₂O.", "ωB97M-V": 4.3, "PBE0-D3(BJ)": 3.5, "r²SCAN-D4": 3.8}], "agreement": {"margin": 0.5, "all methods": {"on_each_member's_sign": {"agree": 6, "disagree": 0}, "on_each_pair's_order": {"agree": 11, "disagree": 0, "too_close_to_tell": 4}}, "PBE0-D3(BJ) against ωB97M-V": {"on_each_member's_sign": {"agree": 6, "disagree": 0}, "on_each_pair's_order": {"agree": 11, "disagree": 0, "too_close_to_tell": 4}, "mean_difference": 0.567, "mean_absolute_difference_as_percent_of_the_mean_size": 16.9, "mean_absolute_difference_in_changes_between_members_as_percent_of_their_mean_size": 80.9}, "r²SCAN-D4 against ωB97M-V": {"on_each_member's_sign": {"agree": 6, "disagree": 0}, "on_each_pair's_order": {"agree": 12, "disagree": 0, "too_close_to_tell": 3}, "mean_difference": -0.25, "mean_absolute_difference_as_percent_of_the_mean_size": 7.8, "mean_absolute_difference_in_changes_between_members_as_percent_of_their_mean_size": 32.2}, "CCSD(T) against ωB97M-V": {"on_each_member's_sign": {"agree": 2, "disagree": 0}, "on_each_pair's_order": {"agree": 1, "disagree": 0}, "mean_difference": 0.5, "mean_absolute_difference_as_percent_of_the_mean_size": 20.9, "mean_absolute_difference_in_changes_between_members_as_percent_of_their_mean_size": 90.0}}}, {"quantity": "log₁₀ K of binding, with no outer waters", "methods_and_checks": ["Single points in def2-TZVPD and SMD water, with any CCSD(T) in a local approximation (DLPNO) and near its basis limit, on B3LYP-D4's structures and vibrations of the lowest forms that a learned potential proposed, at 25 °C. Each species' form was chosen by ωB97M-V, allowing for outer waters, and so needn't be its lowest without them, or in another method. Against 553 binding constants that were measured, or follow from measured constants, ωB97M-V's values with no outer waters were 9.3 powers of ten off on average (185% of their mean size), with a mean error of +9.3. The other methods' average misses were: PBE0-D3(BJ) 10.0, r²SCAN-D4 10.1, LC-ωPBE-D3(BJ) 10.4, CCSD(T) 9.1 (on 188). Between like-charged cases that differ only in the ion or the ligand, the 2741 changes were off by 121% of their measured mean size, and 93% of the 1754 of a power of ten or more had the right sign. Within one oxidation state, the 2708 changes were off by 120% of their measured mean size, and 93% of the 1736 of a power of ten or more had the right sign. The check of ωB97M-V, whose marks were 2 powers of ten, 50% and 85%, was missed."], "members": [{"member": "Al", "note": "[Al(H₂O)₆]³⁺ + H₂P₂O₇²⁻ ⇌ [Al(H₂P₂O₇)(H₂O)₅]⁺ + H₂O.", "ωB97M-V": 17.8, "PBE0-D3(BJ)": 19.1, "r²SCAN-D4": 18.8, "LC-ωPBE-D3(BJ)": 18.5, "CCSD(T)": 17.4}, {"member": "Fe", "note": "[Fe(H₂O)₆]³⁺ + H₂P₂O₇²⁻ ⇌ [Fe(H₂P₂O₇)(H₂O)₄]⁺ + 2 H₂O.", "ωB97M-V": 23.6, "PBE0-D3(BJ)": 24.7, "r²SCAN-D4": 25.2, "LC-ωPBE-D3(BJ)": 24.4}, {"member": "Ga", "note": "[Ga(H₂O)₆]³⁺ + H₂P₂O₇²⁻ ⇌ [Ga(H₂P₂O₇)(H₂O)₄]⁺ + 2 H₂O.", "ωB97M-V": 20.6, "PBE0-D3(BJ)": 21.3, "r²SCAN-D4": 20.7, "LC-ωPBE-D3(BJ)": 21.5, "CCSD(T)": 22.1}, {"member": "Ru", "note": "[Ru(H₂O)₆]³⁺ + H₂P₂O₇²⁻ ⇌ [Ru(H₂P₂O₇)(H₂O)₅]⁺ + H₂O.", "ωB97M-V": 20.0, "PBE0-D3(BJ)": 21.7, "r²SCAN-D4": 22.0, "LC-ωPBE-D3(BJ)": 20.4}, {"member": "In", "note": "[In(H₂O)₆]³⁺ + H₂P₂O₇²⁻ ⇌ [In(H₂P₂O₇)(H₂O)₅]⁺ + H₂O.", "ωB97M-V": 17.3, "PBE0-D3(BJ)": 19.1, "r²SCAN-D4": 18.7, "LC-ωPBE-D3(BJ)": 18.2}, {"member": "Ce", "note": "[Ce(H₂O)₈]³⁺ + H₂P₂O₇²⁻ ⇌ [Ce(H₂P₂O₇)(H₂O)₇]⁺ + H₂O.", "ωB97M-V": 14.3, "PBE0-D3(BJ)": 14.2, "r²SCAN-D4": 15.0, "LC-ωPBE-D3(BJ)": 13.7}], "agreement": {"margin": 0.5, "all methods": {"on_each_member's_sign": {"agree": 6, "disagree": 0}, "on_each_pair's_order": {"agree": 13, "disagree": 1, "too_close_to_tell": 1}}, "PBE0-D3(BJ) against ωB97M-V": {"on_each_member's_sign": {"agree": 6, "disagree": 0}, "on_each_pair's_order": {"agree": 13, "disagree": 0, "too_close_to_tell": 2}, "mean_difference": 1.08, "mean_absolute_difference_as_percent_of_the_mean_size": 5.9, "mean_absolute_difference_in_changes_between_members_as_percent_of_their_mean_size": 21.7}, "r²SCAN-D4 against ωB97M-V": {"on_each_member's_sign": {"agree": 6, "disagree": 0}, "on_each_pair's_order": {"agree": 13, "disagree": 1, "too_close_to_tell": 1}, "mean_difference": 1.13, "mean_absolute_difference_as_percent_of_the_mean_size": 6.0, "mean_absolute_difference_in_changes_between_members_as_percent_of_their_mean_size": 21.5}, "LC-ωPBE-D3(BJ) against ωB97M-V": {"on_each_member's_sign": {"agree": 6, "disagree": 0}, "on_each_pair's_order": {"agree": 14, "disagree": 0, "too_close_to_tell": 1}, "mean_difference": 0.517, "mean_absolute_difference_as_percent_of_the_mean_size": 3.8, "mean_absolute_difference_in_changes_between_members_as_percent_of_their_mean_size": 15.5}, "CCSD(T) against ωB97M-V": {"on_each_member's_sign": {"agree": 2, "disagree": 0}, "on_each_pair's_order": {"agree": 1, "disagree": 0}, "mean_difference": 0.55, "mean_absolute_difference_as_percent_of_the_mean_size": 4.9, "mean_absolute_difference_in_changes_between_members_as_percent_of_their_mean_size": 67.9}}}, {"quantity": "the product's shortest bond from the centre to that ligand, in Å", "methods_and_checks": ["B3LYP-D4 in C-PCM water, with no outer waters. Each species' form was chosen by ωB97M-V, allowing for outer waters, and so needn't be its lowest without them, or in another method."], "members": [{"member": "Al", "note": "In [Al(H₂P₂O₇)(H₂O)₅]⁺.", "B3LYP-D4": 1.832}, {"member": "Fe", "note": "In [Fe(H₂P₂O₇)(H₂O)₄]⁺.", "B3LYP-D4": 1.956}, {"member": "Ga", "note": "In [Ga(H₂P₂O₇)(H₂O)₄]⁺.", "B3LYP-D4": 1.929}, {"member": "Ru", "note": "In [Ru(H₂P₂O₇)(H₂O)₅]⁺.", "B3LYP-D4": 1.992}, {"member": "In", "note": "In [In(H₂P₂O₇)(H₂O)₅]⁺.", "B3LYP-D4": 2.097}, {"member": "Ce", "note": "In [Ce(H₂P₂O₇)(H₂O)₇]⁺.", "B3LYP-D4": 2.473}]}]}